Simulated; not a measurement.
{"formula": "InSiS3", "space_group": "P-31m", "property": "shifts of the vibrations at Γ with pressure", "method": {"name": "harmonic modes at Γ, from force constants by displacements in r²SCAN+rVV10, in cells with 2% less and more volume, with the shape and atoms relaxed", "program": "The DFT code, with our own scripts for the modes and their slopes", "known_error": "In our tests on 14 insulators without moments, half of 62 measured slopes, all under 10 cm⁻¹ per GPa, were met within 0.4, and nine in ten within 1.1."}, "notes": ["A Grüneisen parameter is −d ln ν/d ln V, and a slope is that times the frequency over the bulk modulus, both at zero pressure and 0 K.", "In our tests, two codes' Grüneisen parameters differed by up to 0.15 for lines above 170 cm⁻¹, and mostly by up to 0.4 for those from 90 to 150, and none under 90 was compared. For a line near 90 cm⁻¹ that pressure softens fast, they were −5.9 and −4.4.", "Polar modes are taken at their transverse frequencies.", "The remaining notes are on the crystal's structure and ground state.", "The gap in r²SCAN+rVV10 is typically 20 to 30% too narrow, by our tests."], "structure": {"cell": {"a": 6.209, "c": 6.546}, "sites": [["In", "2c", "1/3", "2/3", 0], ["Si", "2e", 0, 0, 0.1721], ["S", "6k", 0.3324, 0, 0.2568]], "relaxed_in": "r²SCAN+rVV10", "starting_structure": "a calculated one from the Alexandria database"}, "values": {"highest_mode_slope_cm-1_per_GPa": 3.7, "highest_mode_gruneisen_parameter": 0.17, "least_gruneisen_parameter_of_modes_from_50_cm-1": -0.2, "modes": [{"frequency_cm-1": 58, "symmetry": "A2g", "allowed_in": "neither Raman nor infrared", "gruneisen_parameter": -0.2, "slope_cm-1_per_GPa": -0.5, "kinetic_energy_and_motion": "In 86%"}, {"frequency_cm-1": 110, "symmetry": "Eg", "allowed_in": "Raman", "gruneisen_parameter": 0.8, "slope_cm-1_per_GPa": 3.1, "kinetic_energy_and_motion": "In 68%, S 28%"}, {"frequency_cm-1": 134, "symmetry": "Eu", "allowed_in": "infrared", "gruneisen_parameter": 0.3, "slope_cm-1_per_GPa": 1.6, "kinetic_energy_and_motion": "In 46%, S 38%, Si 16%"}, {"frequency_cm-1": 142, "symmetry": "A2u", "allowed_in": "infrared", "gruneisen_parameter": 0.0, "slope_cm-1_per_GPa": -0.2, "kinetic_energy_and_motion": "Si 52%, In 33%, S 16%"}, {"frequency_cm-1": 154, "symmetry": "Eg", "allowed_in": "Raman", "gruneisen_parameter": 0.6, "slope_cm-1_per_GPa": 3.3, "kinetic_energy_and_motion": "S 66%, In 24%"}, {"frequency_cm-1": 204, "symmetry": "Eu", "allowed_in": "infrared", "gruneisen_parameter": 0.76, "slope_cm-1_per_GPa": 5.8, "kinetic_energy_and_motion": "S 92%; bends Si₂S₆ groups"}, {"frequency_cm-1": 220, "symmetry": "Eg", "allowed_in": "Raman", "gruneisen_parameter": 0.56, "slope_cm-1_per_GPa": 4.6, "kinetic_energy_and_motion": "S 79%, Si 15%; bends Si₂S₆ groups"}, {"frequency_cm-1": 221, "symmetry": "A2g", "allowed_in": "neither Raman nor infrared", "gruneisen_parameter": 0.56, "slope_cm-1_per_GPa": 4.6, "kinetic_energy_and_motion": "S 86%; turns Si₂S₆ groups"}, {"frequency_cm-1": 231, "symmetry": "A1u", "allowed_in": "neither Raman nor infrared", "gruneisen_parameter": 0.58, "slope_cm-1_per_GPa": 5.0, "kinetic_energy_and_motion": "S 100%; bends Si₂S₆ groups"}, {"frequency_cm-1": 254, "symmetry": "Eu", "allowed_in": "infrared", "gruneisen_parameter": 0.4, "slope_cm-1_per_GPa": 3.8, "kinetic_energy_and_motion": "S 92%; bends Si₂S₆ groups"}, {"frequency_cm-1": 263, "symmetry": "A1g", "allowed_in": "Raman", "gruneisen_parameter": 0.7, "slope_cm-1_per_GPa": 6.9, "kinetic_energy_and_motion": "S 98%; bends Si₂S₆ groups"}, {"frequency_cm-1": 269, "symmetry": "Eg", "allowed_in": "Raman", "gruneisen_parameter": 0.25, "slope_cm-1_per_GPa": 2.5, "kinetic_energy_and_motion": "S 88%; bends Si₂S₆ groups"}, {"frequency_cm-1": 299, "symmetry": "A2u", "allowed_in": "infrared", "gruneisen_parameter": 0.15, "slope_cm-1_per_GPa": 1.7, "kinetic_energy_and_motion": "S 74%, In 18%; bends Si₂S₆ groups"}, {"frequency_cm-1": 360, "symmetry": "A1g", "allowed_in": "Raman", "gruneisen_parameter": 0.32, "slope_cm-1_per_GPa": 4.2, "kinetic_energy_and_motion": "S 93%; stretches Si–S symmetrically"}, {"frequency_cm-1": 413, "symmetry": "A2u", "allowed_in": "infrared", "gruneisen_parameter": 0.2, "slope_cm-1_per_GPa": 3.0, "kinetic_energy_and_motion": "S 71%, Si 28%; stretches Si–S symmetrically"}, {"frequency_cm-1": 508, "symmetry": "Eg", "allowed_in": "Raman", "gruneisen_parameter": 0.28, "slope_cm-1_per_GPa": 5.3, "kinetic_energy_and_motion": "Si 62%, S 38%; stretches Si–S antisymmetrically"}, {"frequency_cm-1": 515, "symmetry": "Eu", "allowed_in": "infrared", "gruneisen_parameter": 0.25, "slope_cm-1_per_GPa": 4.9, "kinetic_energy_and_motion": "Si 62%, S 38%; stretches Si–S antisymmetrically"}, {"frequency_cm-1": 589, "symmetry": "A1g", "allowed_in": "Raman", "gruneisen_parameter": 0.17, "slope_cm-1_per_GPa": 3.7, "kinetic_energy_and_motion": "Si 91%; stretches Si–Si"}], "bulk_modulus_GPa": 27, "percent_change_of_axes_for_1_percent_of_volume": {"a": 0.11, "c": 0.77}}, "ground_state": {"method": "r²SCAN+rVV10", "program": "dft", "energy_above_hull_meV_per_atom": 0, "magnetic_order": "none"}, "notes_on_the_results": {"notes": ["A separate calculation of its harmonic spectrum, by frozen waves, found no imaginary mode at its own wavevectors."]}, "run_times": {"this_property": ["r²SCAN+rVV10 relaxation in a fixed cell, 5 runs (10 atoms, 192 k-points): from 4 s (1 step) to 11 s (4 steps) on 16 vCPUs (AMD EPYC), summing to 39 s.", "r²SCAN+rVV10 finite-difference Γ-point phonons with their ground state, 3 runs (10 atoms, 81 k-points): 23 to 24 s each on 16 vCPUs (AMD EPYC), summing to 70 s.", "Together these used 29 vCPU-minutes."]}}